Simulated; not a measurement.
{"formula": "KNa2Tl3Cl6", "space_group": "C2/m", "property": "refractive index and optical absorption", "method": {"name": "r²SCAN+rVV10 by independent particles, moved to HSE06's gap, without excitons, local fields, phonons or spin–orbit coupling", "program": "dft", "known_error": "In our tests on 54 crystals with direct gaps over 1.2 eV, it missed the refractive index measured below the gap by 3% on average, while Abbe numbers were about a quarter too high, and absorption near the edge was often only half the measured."}, "notes": ["If p, d or f levels of Tl form a band edge, spin–orbit coupling mixes them, which can brighten a weak or forbidden transition, though not one that parity forbids, and can shrink the spread between polarisations.", "The onsets share the error of HSE06's gap. In our tests on ten halides of Tl or Pb, HSE06 without spin–orbit coupling missed the measured gap by 0.3 eV on average, either way.", "In our tests on five halides of Tl or Pb, HSE06's gap with the coupling was 0.4 to 1.0 eV narrower than the measured one.", "Coordinates of k are in the reciprocal axes of the conventional cell.", "The remaining notes are on the crystal's structure and ground state.", "Without spin–orbit coupling, the gap in r²SCAN+rVV10 of a halide of Tl or Pb is typically about 10% too narrow.", "With spin–orbit coupling a gap in r²SCAN+rVV10 is usually too narrow, so it needn't be nearer the real one than the gap without."], "caution": "Some of these results are doubtful; see the notes after them.", "values": {"refractive_index_at_long_wavelengths": 1.86, "electronic_permittivity": 3.46, "refractive_index_at_589_nm": 1.91, "refractive_index_at_589_nm_by_polarisation": {"at 50° from a": 1.9, "along b": 1.9, "at 34° from c": 1.93}, "birefringence_at_long_wavelengths": 0.034, "birefringence_at_589_nm": 0.036, "abbe_number": 24, "onset_of_direct_absorption_at_1_per_μm_eV": 4.58, "onset_above_band_gap_eV": 0.44, "onset_of_direct_absorption_at_10_per_μm_eV": 4.92, "direct_absorption_at_589_nm_per_μm": 0, "efficiency_of_an_ideal_solar_cell_0.5_μm_thick_by_direct_absorption_percent": 0.0}, "structure": {"cell": {"a": 18.935, "b": 4.227, "c": 8.748, "beta": 105.85}, "sites": [["K", "2a", 0, 0, 0], ["Na", "4i", 0.3282, 0, 0.6629], ["Tl", "2c", 0, 0, 0.5], ["Tl", "4i", 0.3367, 0, 0.1778], ["Cl", "4i", 0.1712, 0, 0.1093], ["Cl", "4i", 0.1759, 0, 0.5617], ["Cl", "4i", 0.4804, 0, 0.7462]], "relaxed_in": "r²SCAN+rVV10", "starting_structure": "a calculated one from the Alexandria database"}, "ground_state": {"method": "r²SCAN+rVV10", "program": "dft", "energy_above_hull_meV_per_atom": 36, "magnetic_order": "none"}, "notes_on_the_results": {"notes": ["Every transition is moved up by 0.61 eV, which makes the least direct gap 4.42 eV, as in HSE06. The band gap in HSE06 is 4.14 eV, and without phonons nothing is absorbed between the two.", "The transition across r²SCAN+rVV10's least direct gap, at a point near k = (0.92, 0, 0.1), is weak: its Kane energy 2|p|²/m is 0.02 eV, as a mean over polarisations. The first transition at that point whose mean Kane energy is 1 eV or more lies 1.22 eV higher.", "Some polarisation reaches 1 per μm at 4.49 eV, and at 4.72 eV all of them do, a spread of 0.23 eV. The first polarisation lies at 52° from a and the last along b, 90° apart.", "Up to 11 eV, the mean ε₂, smoothed by 0.1 eV, has peaks of 5.5 at 6.6 eV, 4.9 at 7.4 eV, 3.8 at 8.6 eV and 2.9 at 9.8 eV.", "Spin–orbit coupling, which is left out, narrows the least direct gap by 0.18 eV, and may move the onsets by as much."]}, "run_times": {"this_property": ["HSE06 single point with band energies (12 atoms, 25 k-points, bands at 8 k-points): 18 s on 16 vCPUs (AMD EPYC).", "r²SCAN+rVV10 single point with independent-particle optics (12 atoms, 60 k-points, 30-point k-mesh for the optics, 115 bands, k·p interpolation between the k-points): 37 s on 4 vCPUs (AMD EPYC).", "r²SCAN+rVV10 single point with independent-particle optics (12 atoms, 60 k-points, 1 k-point for the optics, 30 empty bands): 19 s on 4 vCPUs (AMD EPYC).", "Together these used 8.5 vCPU-minutes."]}}